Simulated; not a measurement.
{"formula": "Sc2MgRh5Si2", "space_group": "P4/mbm", "property": "plasma frequency and Fermi velocity", "method": {"name": "r²SCAN", "program": "The DFT code and BoltzTraP2 26.3.1", "known_error": "In our tests on 28 metals, its plasma frequencies missed the measured ones by 13% in the median and were mostly too high, most of all in the magnets Fe and FeSn, at 1.7 and 2.6 times the measured."}, "notes": ["BoltzTraP2 interpolated the bands from 190 irreducible k-points. The sums over the Fermi surface are at 300 K, without spin–orbit coupling. The plasma frequency is Drude's, unscreened. All electrons are taken to have one mean free path λ, which isn't calculated. Correlations that make electrons heavier are left out."], "caution": "Some of these results are doubtful; see the notes after them.", "structure": {"cell": {"a": 9.54, "c": 3.356}, "sites": [["Sc", "4g", 0.1727, 0.6727, 0], ["Mg", "2a", 0, 0, 0], ["Rh", "2c", 0, 0.5, 0.5], ["Rh", "8j", 0.071, 0.2124, 0.5], ["Si", "4g", 0.3731, 0.8731, 0]], "relaxed_in": "r²SCAN", "starting_structure": "a calculated one from the Alexandria database"}, "values": {"plasma_frequency_eV": 3.21, "rms_fermi_velocity_1e5_m_per_s": 4.89, "resistivity_times_mean_free_path_1e-16_ohm_m2": 24.6, "lowest_plasma_frequency_eV": 1.51, "highest_plasma_frequency_eV": 5.12, "resistivity_times_mean_free_path_along_best_axis_1e-16_ohm_m2": 10.1, "resistivity_times_mean_free_path_along_worst_axis_1e-16_ohm_m2": 86.7}, "ground_state": {"method": "r²SCAN", "program": "dft", "energy_above_hull_meV_per_atom": 3, "magnetic_order": "none"}, "notes_on_the_results": {"notes": ["The plasma frequency is 1.51 eV in the ab plane and 5.12 along c, with a root mean square of 3.21. On their own k-mesh, these sums have 0.25 states per eV and atom at the Fermi level.", "The resistivity times λ is 86.7 × 10⁻¹⁶ Ω m² in the ab plane and 10.1 along c, with a harmonic mean of 24.6.", "Its free electrons move almost only along one direction. Such a metal often opens a gap by a Peierls distortion, which needs a larger cell or less symmetry than the relaxation allows."]}, "run_times": {"this_property": ["r²SCAN single point with band energies, 5 runs (20 atoms, 144 k-points): from 12 s (bands at 40 k-points) to 36 s (bands at 320 k-points) on 16 vCPUs, summing to 2.0 min.", "BoltzTraP2, band interpolation and Boltzmann transport, 3 runs (20 atoms): from 2 s (12 bands, 40 irreducible k-points) to 4 s (15 bands, 190 irreducible k-points) on 4 vCPUs (Intel Xeon), summing to 10 s.", "Together these used 33 vCPU-minutes."]}}